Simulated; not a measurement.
{"material": "amorphous Al₂O₃ on Si", "family": "amorphous oxides melted in DFT on cubic channels", "design": {"channel": "Si", "host": "Al", "guest": null, "share": 0.2, "nitrogen": 0}, "what": "one periodic stack of amorphous Al₂O₃ and Si(001), with two interfaces", "formula": "Al54O97Si88", "method": "A stack is periodic, with two abrupt interfaces on Si(001), and has no native oxide, interlayer, hydrogen or fixed charge. The insulator has just enough extra anions to take the electrons of the faces' cut bonds. The insulator was first melted and quenched between the faces by the learned potential PET-MAD. It was melted again by Langevin dynamics in r²SCAN (420 eV, Γ point, steps of 3 fs, every mass set to 25 u), for 3.6 ps at 4500 K, and cooled over 8.1 ps. The channel was held as the potential had left it, and its outer three planes were freed below 1100 K. Then r²SCAN relaxed it for up to about eight steps at one k-point, with the channel's inner planes held, and lined up the two sides by the potentials at their atoms. The insulator's edges are medians over 6 cells of the glass alone, which PET-MAD quenched and r²SCAN relaxed. They are from PBE0 with 1/ε∞ of exact exchange, in one snapshot of PET-MAD's zero-point and 300 K vibrations. The channel's edges are HSE06's at r²SCAN's lattice, with the valence edge raised as spin–orbit coupling raises r²SCAN's. The code is our DFT code, but for the channel's lattice and spin–orbit shift and the glass's ε∞, which are VASP's.", "check_against_measurements": {"summary": "This method failed its check, on eight pairs whose measured values were already known, all by internal photoemission in one group. The insulator's conduction edge over the channel's valence edge was 0.46 eV off about its mean miss (root mean square), where 0.35 was asked. The same stacks gave about 0.6 without the DFT melt, and one value for every pair would give 0.22. The edge lay 0.4 eV too low on silicon, on average, with ZrO₂'s 0.9 eV too low, and 0.4 eV too high on Ge and GaAs. Barriers for holes weren't scored. The channel's gap, which the barrier for electrons subtracts, is unchecked, as are the density, the permittivity and the bonds.", "properties": {}}, "caveats": ["The channel's faces keep much of the shape that the potential gave them. In trials, about three quarters of silicon's bonds to the insulator outlasted the DFT melt, and a third of Ge's and GaAs's. A silica-rich glass may melt only in part, as half or more of a silica layer's bonds outlasted it too.", "A stack has a gap if r²SCAN gives it over 0.3 eV at its one k-point. The others are averaged in, and the mean is unsound if they are the majority.", "By our own rule, a cell is partly crystallised if its cations' strongest Bragg peak is over half a perfect crystal's. Glassy ones have 0.15 to 0.4 of it, and some lie between.", "The hybrid's gaps of these glasses can miss those of real films by about 2 eV either way. Silica's is 9.9 eV against a measured 8.9 (Afanas'ev and Stesmans, 2000)."], "against_photoemission": "In this design's mean, the insulator's conduction edge over the channel's valence edge is 0.46 eV below the median of 4 series of measurements (whose values span 0.6 eV), and the barrier for holes is 1.09 eV above the median of 6 series of measurements (whose values span 1.0 eV). Without the DFT melt, the insulator's conduction edge over the channel's valence edge is 1.12 eV below the median of 4 series of measurements (whose values span 0.6 eV), and the barrier for holes is 1.76 eV above the median of 6 series of measurements (whose values span 1.0 eV).", "this_stack": {"electron_barrier_ev": 1.899, "hole_barrier_ev": null, "r2scan_gap_at_one_k_point_ev": 1.024}, "mean_of_all_stacks": {"electron_barrier_ev": 1.792, "hole_barrier_ev": null, "percent_with_a_gap": 70.0}, "partly_crystallised": false, "strongest_bragg_peak_of_the_cations": 0.179, "mean_atom_of_the_channel_faces": {"bonds_to_insulator_anions": 2.0, "bonds_to_insulator_cations": 0.0, "bonds_along_the_face": 0.0, "share_with_under_four_bonds": 0.0}, "largest_force_left_ev_angstrom": 0.114, "without_the_dft_melt": {"electron_barrier_ev": null, "hole_barrier_ev": null, "why_null": "On silicon, melts by this potential put the conduction edges of Al₂O₃, AlN and ZrO₂ 0.9 to 1.7 eV below those from internal photoemission, so such melts' barriers are left null where the cations are mostly Al or mostly Zr."}, "share_of_face_bonds_that_outlasted_the_dft_melt": 0.97, "share_of_insulator_bonds_that_outlasted_it": 0.12, "oxygen_oxygen_bonds": 0, "structure_from_learned_potential": {"lattice_angstrom": [[10.88, 0.0, 0.0], [0.0, 10.88, 0.0], [0.0, 0.0, 30.856]], "sites_fractional": [["Si", 0.9796, 0.9799, 0.438], ["Si", 0.2775, 0.2568, 0.4415], ["Si", 0.0224, 0.5045, 0.4452], ["Si", 0.2156, 0.723, 0.4401], ["Si", 0.5266, 0.0016, 0.4408], ["Si", 0.7095, 0.2313, 0.4473], ["Si", 0.4692, 0.4797, 0.4445], ["Si", 0.7881, 0.761, 0.4494], ["Si", 0.1284, 0.366, 0.3991], ["Si", 0.3801, 0.1123, 0.3977], ["Si", 0.1174, 0.868, 0.3946], ["Si", 0.3685, 0.6222, 0.3986], ["Si", 0.6173, 0.376, 0.3999], ["Si", 0.865, 0.1294, 0.4008], ["Si", 0.6378, 0.8614, 0.3996], ["Si", 0.8793, 0.6154, 0.4011], ["Si", 0.9962, 0.2478, 0.3549], ["Si", 0.2482, 0.9961, 0.3533], ["Si", 0.9934, 0.7425, 0.3523], ["Si", 0.2474, 0.4963, 0.3533], ["Si", 0.4984, 0.2478, 0.3535], ["Si", 0.7496, 0.9983, 0.354], ["Si", 0.4997, 0.7473, 0.3551], ["Si", 0.748, 0.4979, 0.3556], ["Si", 0.125, 0.125, 0.3085], ["Si", 0.375, 0.375, 0.3085], ["Si", 0.125, 0.625, 0.3085], ["Si", 0.375, 0.875, 0.3085], ["Si", 0.625, 0.125, 0.3085], ["Si", 0.875, 0.375, 0.3085], ["Si", 0.625, 0.625, 0.3085], ["Si", 0.875, 0.875, 0.3085], ["Si", 0.0, 0.0, 0.2644], ["Si", 0.25, 0.25, 0.2644], ["Si", 0.0, 0.5, 0.2644], ["Si", 0.25, 0.75, 0.2644], ["Si", 0.5, 0.0, 0.2644], ["Si", 0.75, 0.25, 0.2644], ["Si", 0.5, 0.5, 0.2644], ["Si", 0.75, 0.75, 0.2644], ["Si", 0.125, 0.375, 0.2204], ["Si", 0.375, 0.125, 0.2204], ["Si", 0.125, 0.875, 0.2204], ["Si", 0.375, 0.625, 0.2204], ["Si", 0.625, 0.375, 0.2204], ["Si", 0.875, 0.125, 0.2204], ["Si", 0.625, 0.875, 0.2204], ["Si", 0.875, 0.625, 0.2204], ["Si", 0.0, 0.25, 0.1763], ["Si", 0.25, 0.0, 0.1763], ["Si", 0.0, 0.75, 0.1763], ["Si", 0.25, 0.5, 0.1763], ["Si", 0.5, 0.25, 0.1763], ["Si", 0.75, 0.0, 0.1763], ["Si", 0.5, 0.75, 0.1763], ["Si", 0.75, 0.5, 0.1763], ["Si", 0.125, 0.125, 0.1322], ["Si", 0.375, 0.375, 0.1322], ["Si", 0.125, 0.625, 0.1322], ["Si", 0.375, 0.875, 0.1322], ["Si", 0.625, 0.125, 0.1322], ["Si", 0.875, 0.375, 0.1322], ["Si", 0.625, 0.625, 0.1322], ["Si", 0.875, 0.875, 0.1322], ["Si", 0.9972, 0.0038, 0.0865], ["Si", 0.2532, 0.249, 0.0872], ["Si", 0.0032, 0.4938, 0.0885], ["Si", 0.2491, 0.7556, 0.0882], ["Si", 0.5, 0.9988, 0.0865], ["Si", 0.7517, 0.254, 0.0881], ["Si", 0.4958, 0.5019, 0.0888], ["Si", 0.7488, 0.756, 0.0887], ["Si", 0.1341, 0.3774, 0.0423], ["Si", 0.3748, 0.1229, 0.0413], ["Si", 0.1237, 0.8776, 0.0429], ["Si", 0.3773, 0.6334, 0.0451], ["Si", 0.6207, 0.3773, 0.0457], ["Si", 0.8847, 0.1431, 0.0418], ["Si", 0.6331, 0.8828, 0.0411], ["Si", 0.8759, 0.6249, 0.0493], ["Si", 0.0375, 0.2394, 0.9933], ["Si", 0.2304, 0.0151, 0.9967], ["Si", 0.0167, 0.7244, 0.0045], ["Si", 0.2352, 0.5311, 0.0011], ["Si", 0.5184, 0.237, 0.9999], ["Si", 0.7384, 0.0422, 0.0004], ["Si", 0.5242, 0.7319, 0.0009], ["Si", 0.7296, 0.5255, 0.0069], ["Al", 0.5547, 0.7827, 0.9064], ["Al", 0.828, 0.484, 0.9122], ["O", 0.9153, 0.0048, 0.5575], ["O", 0.066, 0.9697, 0.802], ["O", 0.7993, 0.4711, 0.9649], ["O", 0.001, 0.1853, 0.6325], ["O", 0.3079, 0.3058, 0.6145], ["Al", 0.2444, 0.1541, 0.8763], ["Al", 0.0798, 0.4173, 0.6964], ["O", 0.1193, 0.6167, 0.4584], ["O", 0.7183, 0.1865, 0.7506], ["O", 0.9983, 0.1536, 0.7605], ["Al", 0.1824, 0.9275, 0.6634], ["O", 0.0878, 0.2005, 0.8549], ["O", 0.7289, 0.2905, 0.495], ["Al", 0.8353, 0.5066, 0.7342], ["Al", 0.9915, 0.9949, 0.7451], ["O", 0.7733, 0.7832, 0.5899], ["O", 0.2326, 0.287, 0.9079], ["Al", 0.7095, 0.3579, 0.5451], ["Al", 0.4853, 0.9792, 0.6654], ["Al", 0.5828, 0.5917, 0.766], ["O", 0.7047, 0.4404, 0.8763], ["O", 0.5857, 0.2719, 0.5743], ["O", 0.8521, 0.3313, 0.5707], ["Al", 0.9899, 0.0542, 0.6626], ["Al", 0.7238, 0.9698, 0.6913], ["O", 0.4217, 0.485, 0.5844], ["O", 0.9061, 0.9029, 0.8826], ["O", 0.4635, 0.8982, 0.8768], ["O", 0.1116, 0.3991, 0.6404], ["Al", 0.4073, 0.7392, 0.832], ["Al", 0.9665, 0.7466, 0.6973], ["Al", 0.0453, 0.9265, 0.5736], ["O", 0.2266, 0.9934, 0.866], ["O", 0.375, 0.3655, 0.4523], ["O", 0.6798, 0.5169, 0.5542], ["O", 0.4521, 0.2224, 0.7346], ["Al", 0.2255, 0.9803, 0.8087], ["O", 0.7019, 0.9239, 0.7476], ["Al", 0.5176, 0.0546, 0.8586], ["O", 0.871, 0.0399, 0.6998], ["Al", 0.1225, 0.1329, 0.5141], ["O", 0.3065, 0.6065, 0.8084], ["O", 0.0504, 0.0336, 0.4797], ["Al", 0.8199, 0.3941, 0.8363], ["Al", 0.9407, 0.8772, 0.8267], ["O", 0.7013, 0.4079, 0.7166], ["O", 0.4834, 0.9258, 0.4828], ["O", 0.9518, 0.5893, 0.7055], ["O", 0.2652, 0.7914, 0.4832], ["O", 0.8586, 0.6318, 0.8884], ["O", 0.582, 0.4845, 0.8057], ["Al", 0.9766, 0.1409, 0.8175], ["Al", 0.1729, 0.2419, 0.6435], ["O", 0.706, 0.8265, 0.9132], ["O", 0.9456, 0.8328, 0.7472], ["Al", 0.703, 0.7484, 0.6422], ["Al", 0.6052, 0.2482, 0.708], ["O", 0.4001, 0.1574, 0.8645], ["O", 0.9403, 0.373, 0.7261], ["O", 0.3235, 0.8584, 0.7962], ["Al", 0.5203, 0.5689, 0.5458], ["O", 0.2077, 0.6145, 0.6204], ["O", 0.0125, 0.3029, 0.9468], ["O", 0.7634, 0.0927, 0.6055], ["O", 0.1752, 0.0106, 0.5524], ["O", 0.6248, 0.9783, 0.5546], ["O", 0.3715, 0.906, 0.5596], ["O", 0.9322, 0.405, 0.8784], ["O", 0.5402, 0.7239, 0.5522], ["Al", 0.7671, 0.9814, 0.9031], ["O", 0.3379, 0.8992, 0.6478], ["O", 0.4697, 0.0785, 0.6165], ["Al", 0.7075, 0.0515, 0.785], ["Al", 0.5613, 0.5041, 0.8598], ["Al", 0.862, 0.7737, 0.916], ["O", 0.471, 0.7746, 0.9535], ["Al", 0.3039, 0.4493, 0.8325], ["O", 0.4692, 0.2952, 0.955], ["O", 0.8073, 0.0154, 0.9551], ["O", 0.549, 0.0484, 0.8008], ["O", 0.7657, 0.7145, 0.4989], ["Al", 0.2229, 0.6558, 0.676], ["O", 0.2779, 0.7465, 0.8744], ["O", 0.5244, 0.6639, 0.8685], ["O", 0.8142, 0.7723, 0.8126], ["O", 0.2786, 0.9555, 0.9511], ["O", 0.862, 0.2619, 0.8111], ["O", 0.8535, 0.021, 0.8099], ["O", 0.1235, 0.6271, 0.9886], ["Al", 0.3066, 0.89, 0.9017], ["Al", 0.0883, 0.6273, 0.5735], ["O", 0.9454, 0.7676, 0.9615], ["O", 0.2202, 0.0853, 0.636], ["O", 0.0367, 0.929, 0.6296], ["Al", 0.8703, 0.2486, 0.7518], ["O", 0.1393, 0.4774, 0.5574], ["O", 0.1149, 0.7847, 0.5583], ["O", 0.1844, 0.2754, 0.7039], ["Al", 0.7852, 0.7877, 0.7555], ["O", 0.6085, 0.0925, 0.6858], ["Al", 0.2406, 0.8643, 0.5299], ["O", 0.7257, 0.6391, 0.7439], ["O", 0.933, 0.5893, 0.5652], ["O", 0.5416, 0.3457, 0.6605], ["Al", 0.4675, 0.342, 0.6083], ["O", 0.6155, 0.8816, 0.6565], ["O", 0.2972, 0.4899, 0.956], ["O", 0.1987, 0.5244, 0.7107], ["O", 0.97, 0.4402, 0.4888], ["O", 0.5078, 0.7313, 0.7822], ["O", 0.6166, 0.1152, 0.4564], ["O", 0.624, 0.1348, 0.9884], ["O", 0.0381, 0.2326, 0.547], ["O", 0.8175, 0.8017, 0.6806], ["O", 0.4371, 0.9527, 0.7229], ["Al", 0.4033, 0.8124, 0.748], ["Al", 0.5143, 0.8695, 0.5337], ["Al", 0.3258, 0.5439, 0.7469], ["Al", 0.6072, 0.1138, 0.588], ["O", 0.6689, 0.0678, 0.8734], ["Al", 0.0757, 0.336, 0.8946], ["Al", 0.9114, 0.1794, 0.5827], ["O", 0.1309, 0.1227, 0.9837], ["O", 0.4182, 0.4324, 0.8735], ["O", 0.859, 0.5121, 0.7987], ["O", 0.1639, 0.4835, 0.8605], ["Al", 0.9935, 0.3994, 0.5428], ["Al", 0.1727, 0.6453, 0.849], ["O", 0.482, 0.5249, 0.7262], ["Al", 0.8917, 0.6407, 0.8313], ["Al", 0.7728, 0.9438, 0.5742], ["O", 0.5002, 0.5276, 0.4923], ["O", 0.12, 0.7761, 0.6815], ["Al", 0.4428, 0.0768, 0.7597], ["O", 0.8832, 0.8763, 0.4568], ["O", 0.6293, 0.6271, 0.988], ["O", 0.0358, 0.7183, 0.8338], ["Al", 0.7856, 0.6482, 0.5499], ["O", 0.1029, 0.0086, 0.7041], ["O", 0.3308, 0.7008, 0.7178], ["O", 0.2874, 0.1087, 0.7779], ["Al", 0.2898, 0.2555, 0.7462], ["Al", 0.3257, 0.0106, 0.6006], ["O", 0.6417, 0.6068, 0.6516], ["Al", 0.3609, 0.3734, 0.9258], ["O", 0.2409, 0.2042, 0.4888], ["Al", 0.2431, 0.4564, 0.6016], ["Al", 0.5915, 0.4885, 0.6828], ["O", 0.297, 0.391, 0.7787]]}, "structure_after_r2scan_melt": {"lattice_angstrom": [[10.88, 0.0, 0.0], [0.0, 10.88, 0.0], [0.0, 0.0, 30.856]], "sites_fractional": [["Si", 0.9603, 0.9719, 0.4405], ["Si", 0.2539, 0.2675, 0.4356], ["Si", 0.0361, 0.5195, 0.4427], ["Si", 0.2216, 0.7465, 0.4383], ["Si", 0.5291, 0.0259, 0.4398], ["Si", 0.722, 0.2455, 0.446], ["Si", 0.4642, 0.4783, 0.445], ["Si", 0.7517, 0.7628, 0.446], ["Si", 0.1234, 0.3829, 0.3924], ["Si", 0.3713, 0.1215, 0.3985], ["Si", 0.1089, 0.8767, 0.3945], ["Si", 0.3738, 0.6321, 0.4004], ["Si", 0.6183, 0.38, 0.3996], ["Si", 0.864, 0.1322, 0.4004], ["Si", 0.6295, 0.8791, 0.3972], ["Si", 0.8719, 0.622, 0.4036], ["Si", 0.9956, 0.248, 0.3539], ["Si", 0.2482, 0.9961, 0.353], ["Si", 0.9923, 0.7439, 0.3535], ["Si", 0.2536, 0.5041, 0.3522], ["Si", 0.4967, 0.2507, 0.3532], ["Si", 0.7508, 0.0036, 0.3521], ["Si", 0.4982, 0.7505, 0.3542], ["Si", 0.7508, 0.499, 0.3562], ["Si", 0.125, 0.125, 0.3085], ["Si", 0.375, 0.375, 0.3085], ["Si", 0.125, 0.625, 0.3085], ["Si", 0.375, 0.875, 0.3085], ["Si", 0.625, 0.125, 0.3085], ["Si", 0.875, 0.375, 0.3085], ["Si", 0.625, 0.625, 0.3085], ["Si", 0.875, 0.875, 0.3085], ["Si", 0.0, 0.0, 0.2644], ["Si", 0.25, 0.25, 0.2644], ["Si", 0.0, 0.5, 0.2644], ["Si", 0.25, 0.75, 0.2644], ["Si", 0.5, 0.0, 0.2644], ["Si", 0.75, 0.25, 0.2644], ["Si", 0.5, 0.5, 0.2644], ["Si", 0.75, 0.75, 0.2644], ["Si", 0.125, 0.375, 0.2204], ["Si", 0.375, 0.125, 0.2204], ["Si", 0.125, 0.875, 0.2204], ["Si", 0.375, 0.625, 0.2204], ["Si", 0.625, 0.375, 0.2204], ["Si", 0.875, 0.125, 0.2204], ["Si", 0.625, 0.875, 0.2204], ["Si", 0.875, 0.625, 0.2204], ["Si", 0.0, 0.25, 0.1763], ["Si", 0.25, 0.0, 0.1763], ["Si", 0.0, 0.75, 0.1763], ["Si", 0.25, 0.5, 0.1763], ["Si", 0.5, 0.25, 0.1763], ["Si", 0.75, 0.0, 0.1763], ["Si", 0.5, 0.75, 0.1763], ["Si", 0.75, 0.5, 0.1763], ["Si", 0.125, 0.125, 0.1322], ["Si", 0.375, 0.375, 0.1322], ["Si", 0.125, 0.625, 0.1322], ["Si", 0.375, 0.875, 0.1322], ["Si", 0.625, 0.125, 0.1322], ["Si", 0.875, 0.375, 0.1322], ["Si", 0.625, 0.625, 0.1322], ["Si", 0.875, 0.875, 0.1322], ["Si", 0.0047, 0.9955, 0.0874], ["Si", 0.2571, 0.2468, 0.0876], ["Si", 0.9981, 0.4993, 0.0862], ["Si", 0.251, 0.7538, 0.0859], ["Si", 0.5032, 0.9935, 0.0881], ["Si", 0.7576, 0.2503, 0.0885], ["Si", 0.4999, 0.4999, 0.0875], ["Si", 0.7539, 0.7485, 0.0864], ["Si", 0.136, 0.3806, 0.0463], ["Si", 0.3835, 0.1246, 0.0424], ["Si", 0.1331, 0.8799, 0.0381], ["Si", 0.3789, 0.6257, 0.0431], ["Si", 0.6316, 0.3788, 0.0443], ["Si", 0.8861, 0.1284, 0.0447], ["Si", 0.633, 0.8742, 0.0438], ["Si", 0.8761, 0.6239, 0.036], ["Si", 0.0278, 0.2435, 0.0052], ["Si", 0.2322, 0.0388, 0.9933], ["Si", 0.0363, 0.7279, 0.9962], ["Si", 0.2412, 0.5139, 0.9984], ["Si", 0.545, 0.2243, 0.0046], ["Si", 0.7497, 0.0132, 0.0021], ["Si", 0.5181, 0.7358, 0.9996], ["Si", 0.7157, 0.5225, 0.9934], ["Al", 0.4598, 0.7026, 0.7706], ["Al", 0.0937, 0.4144, 0.8643], ["O", 0.2481, 0.4313, 0.54], ["O", 0.1835, 0.9991, 0.8447], ["O", 0.7503, 0.4543, 0.9435], ["O", 0.8449, 0.5933, 0.7038], ["O", 0.0357, 0.4806, 0.5786], ["Al", 0.4729, 0.1868, 0.9139], ["Al", 0.1048, 0.4132, 0.7648], ["O", 0.1305, 0.6337, 0.4539], ["O", 0.0207, 0.2715, 0.7476], ["O", 0.237, 0.5014, 0.7843], ["Al", 0.3437, 0.1271, 0.5627], ["O", 0.9166, 0.8033, 0.8732], ["O", 0.7487, 0.3105, 0.4917], ["Al", 0.8569, 0.7419, 0.6684], ["Al", 0.3582, 0.3881, 0.7711], ["O", 0.9522, 0.9865, 0.5605], ["O", 0.858, 0.1612, 0.7135], ["Al", 0.5949, 0.0276, 0.5362], ["Al", 0.4025, 0.9526, 0.6195], ["Al", 0.3341, 0.7003, 0.5774], ["O", 0.8417, 0.3066, 0.8864], ["O", 0.6816, 0.148, 0.5583], ["O", 0.8296, 0.3089, 0.585], ["Al", 0.7833, 0.1627, 0.6057], ["Al", 0.974, 0.523, 0.6793], ["O", 0.5603, 0.5119, 0.6609], ["O", 0.7704, 0.8454, 0.7835], ["O", 0.7031, 0.1419, 0.7744], ["O", 0.1785, 0.3374, 0.6168], ["Al", 0.264, 0.586, 0.7058], ["Al", 0.067, 0.8442, 0.7354], ["Al", 0.6059, 0.7454, 0.5363], ["O", 0.325, 0.2321, 0.8964], ["O", 0.368, 0.3636, 0.4448], ["O", 0.9171, 0.7323, 0.5484], ["O", 0.5856, 0.4054, 0.5677], ["Al", 0.2438, 0.8431, 0.8419], ["O", 0.3761, 0.4473, 0.7176], ["Al", 0.6531, 0.9596, 0.7762], ["O", 0.92, 0.8029, 0.718], ["Al", 0.9994, 0.3336, 0.5976], ["O", 0.6899, 0.7556, 0.6844], ["O", 0.025, 0.0281, 0.4815], ["Al", 0.9327, 0.1642, 0.8759], ["Al", 0.9779, 0.2248, 0.6807], ["O", 0.7908, 0.355, 0.7801], ["O", 0.4897, 0.9785, 0.4894], ["O", 0.0829, 0.8856, 0.6399], ["O", 0.2676, 0.8284, 0.4785], ["O", 0.9957, 0.5211, 0.8995], ["O", 0.2951, 0.7488, 0.7994], ["Al", 0.91, 0.9313, 0.9159], ["Al", 0.4936, 0.3747, 0.6852], ["O", 0.6024, 0.7224, 0.8629], ["O", 0.1, 0.5074, 0.7178], ["Al", 0.5678, 0.5712, 0.8535], ["Al", 0.8736, 0.2101, 0.7696], ["O", 0.5212, 0.0323, 0.9145], ["O", 0.9709, 0.6494, 0.6375], ["O", 0.4445, 0.5873, 0.8163], ["Al", 0.5696, 0.6458, 0.6961], ["O", 0.1759, 0.7507, 0.7073], ["O", 0.9719, 0.3214, 0.9652], ["O", 0.4541, 0.002, 0.5659], ["O", 0.054, 0.2336, 0.5506], ["O", 0.6969, 0.1029, 0.6487], ["O", 0.2385, 0.0267, 0.5348], ["O", 0.6083, 0.2242, 0.8835], ["O", 0.4359, 0.7737, 0.5389], ["Al", 0.528, 0.8466, 0.842], ["O", 0.5288, 0.9081, 0.6456], ["O", 0.3012, 0.0877, 0.6177], ["Al", 0.1524, 0.1722, 0.7398], ["Al", 0.8429, 0.4794, 0.8129], ["Al", 0.9014, 0.406, 0.9272], ["O", 0.4456, 0.8053, 0.961], ["Al", 0.6347, 0.2937, 0.7715], ["O", 0.4876, 0.276, 0.959], ["O", 0.8206, 0.9422, 0.9628], ["O", 0.6534, 0.987, 0.7187], ["O", 0.6961, 0.8967, 0.5403], ["Al", 0.6956, 0.1418, 0.7047], ["O", 0.1672, 0.7125, 0.8675], ["O", 0.0282, 0.8481, 0.7955], ["O", 0.1443, 0.1844, 0.6834], ["O", 0.2751, 0.012, 0.9395], ["O", 0.6202, 0.6381, 0.7515], ["O", 0.951, 0.1258, 0.8157], ["O", 0.1328, 0.6157, 0.9838], ["Al", 0.4073, 0.9188, 0.9245], ["Al", 0.5568, 0.5319, 0.6015], ["O", 0.0072, 0.7788, 0.9455], ["O", 0.4981, 0.3434, 0.7929], ["O", 0.0088, 0.4388, 0.815], ["Al", 0.675, 0.374, 0.8918], ["O", 0.6699, 0.7102, 0.4849], ["O", 0.3152, 0.815, 0.6183], ["O", 0.1741, 0.662, 0.5756], ["Al", 0.2794, 0.6016, 0.8282], ["O", 0.6114, 0.2843, 0.7134], ["Al", 0.9621, 0.967, 0.6192], ["O", 0.4129, 0.6762, 0.7147], ["O", 0.8261, 0.8864, 0.6384], ["O", 0.7116, 0.4835, 0.8498], ["Al", 0.4157, 0.4099, 0.5389], ["O", 0.2278, 0.5905, 0.6489], ["O", 0.2972, 0.4558, 0.9548], ["O", 0.0845, 0.256, 0.8778], ["O", 0.0199, 0.4378, 0.4858], ["O", 0.2464, 0.4712, 0.8672], ["O", 0.6319, 0.1243, 0.4595], ["O", 0.6487, 0.1218, 0.9887], ["O", 0.9381, 0.132, 0.6298], ["O", 0.6139, 0.9852, 0.8348], ["O", 0.6278, 0.6603, 0.5824], ["Al", 0.6564, 0.0677, 0.8801], ["Al", 0.8598, 0.8704, 0.5315], ["Al", 0.8853, 0.7832, 0.817], ["Al", 0.7065, 0.3137, 0.5462], ["O", 0.1164, 0.0169, 0.7515], ["Al", 0.1794, 0.1195, 0.8951], ["Al", 0.1789, 0.7578, 0.6477], ["O", 0.1319, 0.1482, 0.9832], ["O", 0.3846, 0.8648, 0.8711], ["O", 0.8596, 0.6332, 0.796], ["O", 0.5137, 0.4533, 0.8913], ["Al", 0.0099, 0.6413, 0.5795], ["Al", 0.0304, 0.6896, 0.8976], ["O", 0.416, 0.2493, 0.5422], ["Al", 0.062, 0.0055, 0.8062], ["Al", 0.7782, 0.6999, 0.7458], ["O", 0.4768, 0.5002, 0.4963], ["O", 0.8113, 0.0491, 0.8864], ["Al", 0.6736, 0.9224, 0.6643], ["O", 0.8559, 0.8714, 0.4686], ["O", 0.6126, 0.6288, 0.9805], ["O", 0.4115, 0.2785, 0.6538], ["Al", 0.3559, 0.9085, 0.5154], ["O", 0.9595, 0.3704, 0.6574], ["O", 0.5174, 0.8481, 0.784], ["O", 0.2401, 0.2771, 0.7676], ["Al", 0.2634, 0.2276, 0.6456], ["Al", 0.0784, 0.079, 0.5308], ["O", 0.3925, 0.5454, 0.5864], ["Al", 0.3557, 0.4052, 0.9053], ["O", 0.1882, 0.236, 0.4815], ["Al", 0.1246, 0.3503, 0.5159], ["Al", 0.2063, 0.4923, 0.5936], ["O", 0.028, 0.0487, 0.9066]]}, "structure_after_r2scan": {"lattice_angstrom": [[10.88, 0.0, 0.0], [0.0, 10.88, 0.0], [0.0, 0.0, 30.856]], "sites_fractional": [["Si", 0.9589, 0.9719, 0.4411], ["Si", 0.2527, 0.2663, 0.4354], ["Si", 0.0337, 0.5164, 0.4432], ["Si", 0.2194, 0.7406, 0.4388], ["Si", 0.5227, 0.0247, 0.4396], ["Si", 0.7178, 0.2423, 0.4458], ["Si", 0.4613, 0.4756, 0.4455], ["Si", 0.7508, 0.7627, 0.4455], ["Si", 0.1223, 0.3814, 0.3921], ["Si", 0.3675, 0.1191, 0.3978], ["Si", 0.1047, 0.8713, 0.3954], ["Si", 0.3709, 0.6296, 0.4003], ["Si", 0.6141, 0.3797, 0.4002], ["Si", 0.8633, 0.1306, 0.4012], ["Si", 0.6265, 0.8774, 0.3973], ["Si", 0.8714, 0.6201, 0.404], ["Si", 0.9954, 0.2473, 0.3536], ["Si", 0.243, 0.9944, 0.3534], ["Si", 0.989, 0.7406, 0.3527], ["Si", 0.2541, 0.5046, 0.3516], ["Si", 0.4968, 0.2482, 0.3538], ["Si", 0.7502, 0.0034, 0.3528], ["Si", 0.4989, 0.749, 0.3543], ["Si", 0.7476, 0.4986, 0.3557], ["Si", 0.125, 0.125, 0.3085], ["Si", 0.375, 0.375, 0.3085], ["Si", 0.125, 0.625, 0.3085], ["Si", 0.375, 0.875, 0.3085], ["Si", 0.625, 0.125, 0.3085], ["Si", 0.875, 0.375, 0.3085], ["Si", 0.625, 0.625, 0.3085], ["Si", 0.875, 0.875, 0.3085], ["Si", 0.0, 0.0, 0.2644], ["Si", 0.25, 0.25, 0.2644], ["Si", 0.0, 0.5, 0.2644], ["Si", 0.25, 0.75, 0.2644], ["Si", 0.5, 0.0, 0.2644], ["Si", 0.75, 0.25, 0.2644], ["Si", 0.5, 0.5, 0.2644], ["Si", 0.75, 0.75, 0.2644], ["Si", 0.125, 0.375, 0.2204], ["Si", 0.375, 0.125, 0.2204], ["Si", 0.125, 0.875, 0.2204], ["Si", 0.375, 0.625, 0.2204], ["Si", 0.625, 0.375, 0.2204], ["Si", 0.875, 0.125, 0.2204], ["Si", 0.625, 0.875, 0.2204], ["Si", 0.875, 0.625, 0.2204], ["Si", 0.0, 0.25, 0.1763], ["Si", 0.25, 0.0, 0.1763], ["Si", 0.0, 0.75, 0.1763], ["Si", 0.25, 0.5, 0.1763], ["Si", 0.5, 0.25, 0.1763], ["Si", 0.75, 0.0, 0.1763], ["Si", 0.5, 0.75, 0.1763], ["Si", 0.75, 0.5, 0.1763], ["Si", 0.125, 0.125, 0.1322], ["Si", 0.375, 0.375, 0.1322], ["Si", 0.125, 0.625, 0.1322], ["Si", 0.375, 0.875, 0.1322], ["Si", 0.625, 0.125, 0.1322], ["Si", 0.875, 0.375, 0.1322], ["Si", 0.625, 0.625, 0.1322], ["Si", 0.875, 0.875, 0.1322], ["Si", 0.0042, 0.9967, 0.0874], ["Si", 0.2569, 0.2476, 0.088], ["Si", 0.9977, 0.5008, 0.0863], ["Si", 0.2522, 0.7524, 0.0863], ["Si", 0.5011, 0.9945, 0.0878], ["Si", 0.7557, 0.2509, 0.088], ["Si", 0.4995, 0.4984, 0.0878], ["Si", 0.7556, 0.7459, 0.0862], ["Si", 0.1364, 0.3804, 0.0463], ["Si", 0.3824, 0.1216, 0.0419], ["Si", 0.1317, 0.8804, 0.0388], ["Si", 0.3776, 0.6243, 0.0431], ["Si", 0.6308, 0.3779, 0.0438], ["Si", 0.8847, 0.1268, 0.0446], ["Si", 0.6308, 0.8733, 0.0441], ["Si", 0.876, 0.623, 0.0359], ["Si", 0.0281, 0.2435, 0.0045], ["Si", 0.2301, 0.0369, 0.9942], ["Si", 0.0341, 0.7297, 0.9959], ["Si", 0.2379, 0.5165, 0.9984], ["Si", 0.5412, 0.2216, 0.0035], ["Si", 0.7482, 0.0118, 0.0027], ["Si", 0.5178, 0.7353, 0.001], ["Si", 0.7133, 0.5218, 0.9933], ["Al", 0.4514, 0.7019, 0.7717], ["Al", 0.0888, 0.4101, 0.8655], ["O", 0.2441, 0.4252, 0.5411], ["O", 0.1819, 0.9961, 0.8459], ["O", 0.7453, 0.4545, 0.944], ["O", 0.84, 0.5837, 0.7052], ["O", 0.0287, 0.4736, 0.5788], ["Al", 0.4699, 0.1838, 0.9129], ["Al", 0.101, 0.4054, 0.7667], ["O", 0.1273, 0.6307, 0.4558], ["O", 0.0114, 0.2672, 0.7495], ["O", 0.2313, 0.5039, 0.7841], ["Al", 0.3369, 0.1207, 0.5633], ["O", 0.9142, 0.7952, 0.8735], ["O", 0.7441, 0.3037, 0.4927], ["Al", 0.8542, 0.7348, 0.6685], ["Al", 0.354, 0.3882, 0.7735], ["O", 0.9505, 0.9794, 0.5614], ["O", 0.8482, 0.1596, 0.7148], ["Al", 0.59, 0.0168, 0.5379], ["Al", 0.3946, 0.9456, 0.6203], ["Al", 0.3334, 0.6912, 0.5772], ["O", 0.8392, 0.3053, 0.8872], ["O", 0.6798, 0.1367, 0.5596], ["O", 0.8257, 0.297, 0.5861], ["Al", 0.78, 0.1521, 0.6074], ["Al", 0.9681, 0.5124, 0.6805], ["O", 0.5542, 0.5094, 0.6611], ["O", 0.7645, 0.8389, 0.7842], ["O", 0.6981, 0.1346, 0.7773], ["O", 0.1682, 0.3306, 0.6177], ["Al", 0.2539, 0.5793, 0.708], ["Al", 0.061, 0.8377, 0.7363], ["Al", 0.6013, 0.738, 0.5362], ["O", 0.3206, 0.2269, 0.897], ["O", 0.3624, 0.3632, 0.4458], ["O", 0.9134, 0.7283, 0.5502], ["O", 0.5831, 0.3953, 0.569], ["Al", 0.2444, 0.8409, 0.8437], ["O", 0.3705, 0.4426, 0.7202], ["Al", 0.6497, 0.9556, 0.7776], ["O", 0.9141, 0.7977, 0.7184], ["Al", 0.9939, 0.3243, 0.5982], ["O", 0.6865, 0.7487, 0.6844], ["O", 0.0216, 0.0316, 0.4821], ["Al", 0.9294, 0.1616, 0.8769], ["Al", 0.9703, 0.2142, 0.6814], ["O", 0.7821, 0.3466, 0.7829], ["O", 0.4863, 0.9766, 0.4898], ["O", 0.0763, 0.8734, 0.6406], ["O", 0.2683, 0.8246, 0.4779], ["O", 0.995, 0.5189, 0.8998], ["O", 0.2929, 0.7484, 0.8002], ["Al", 0.9084, 0.9272, 0.917], ["Al", 0.4846, 0.3719, 0.6867], ["O", 0.5956, 0.7167, 0.8657], ["O", 0.095, 0.4959, 0.7182], ["Al", 0.5611, 0.5663, 0.8542], ["Al", 0.8644, 0.2017, 0.7715], ["O", 0.52, 0.0295, 0.9154], ["O", 0.965, 0.6391, 0.6388], ["O", 0.4377, 0.583, 0.8165], ["Al", 0.562, 0.6423, 0.6972], ["O", 0.1692, 0.7432, 0.7087], ["O", 0.9679, 0.3214, 0.9655], ["O", 0.4479, 0.9945, 0.5663], ["O", 0.0532, 0.2278, 0.5515], ["O", 0.6906, 0.0967, 0.6496], ["O", 0.2329, 0.0198, 0.5352], ["O", 0.6064, 0.2213, 0.8827], ["O", 0.431, 0.769, 0.5395], ["Al", 0.5276, 0.8425, 0.8429], ["O", 0.5222, 0.9072, 0.6469], ["O", 0.2959, 0.0833, 0.6184], ["Al", 0.1457, 0.1693, 0.7413], ["Al", 0.8369, 0.474, 0.8133], ["Al", 0.8965, 0.4074, 0.9277], ["O", 0.4452, 0.8065, 0.9625], ["Al", 0.6268, 0.2853, 0.7732], ["O", 0.4868, 0.2749, 0.9581], ["O", 0.8152, 0.9385, 0.9635], ["O", 0.6503, 0.9816, 0.7198], ["O", 0.6895, 0.8873, 0.5409], ["Al", 0.6879, 0.1355, 0.7051], ["O", 0.1656, 0.7059, 0.8666], ["O", 0.0222, 0.8436, 0.7959], ["O", 0.1369, 0.1783, 0.6852], ["O", 0.2726, 0.0075, 0.9412], ["O", 0.6148, 0.6345, 0.7522], ["O", 0.9445, 0.1175, 0.8169], ["O", 0.1333, 0.62, 0.9832], ["Al", 0.4069, 0.9166, 0.9261], ["Al", 0.5556, 0.5246, 0.6018], ["O", 0.0048, 0.7799, 0.9452], ["O", 0.4899, 0.332, 0.7945], ["O", 0.0049, 0.4326, 0.8161], ["Al", 0.6685, 0.3713, 0.8921], ["O", 0.6701, 0.7086, 0.485], ["O", 0.3113, 0.8053, 0.6187], ["O", 0.1719, 0.6557, 0.5765], ["Al", 0.2705, 0.6001, 0.8287], ["O", 0.6019, 0.2786, 0.7151], ["Al", 0.9575, 0.9568, 0.6203], ["O", 0.4059, 0.6719, 0.7168], ["O", 0.8214, 0.8809, 0.6392], ["O", 0.706, 0.4815, 0.8502], ["Al", 0.4129, 0.4054, 0.5399], ["O", 0.2218, 0.5819, 0.6503], ["O", 0.2901, 0.4543, 0.9548], ["O", 0.0804, 0.2508, 0.8788], ["O", 0.0164, 0.4362, 0.4865], ["O", 0.2432, 0.4661, 0.867], ["O", 0.6247, 0.1249, 0.4573], ["O", 0.6484, 0.1215, 0.9879], ["O", 0.935, 0.1211, 0.632], ["O", 0.6149, 0.9782, 0.8369], ["O", 0.6247, 0.6539, 0.5824], ["Al", 0.6551, 0.0648, 0.8811], ["Al", 0.8563, 0.8648, 0.5326], ["Al", 0.8807, 0.7796, 0.8171], ["Al", 0.7015, 0.3027, 0.5469], ["O", 0.112, 0.0134, 0.7532], ["Al", 0.1772, 0.1158, 0.8964], ["Al", 0.1757, 0.7486, 0.6482], ["O", 0.1313, 0.1473, 0.9824], ["O", 0.384, 0.8647, 0.8725], ["O", 0.8544, 0.6283, 0.7962], ["O", 0.5063, 0.4473, 0.8919], ["Al", 0.0054, 0.6334, 0.5797], ["Al", 0.027, 0.6882, 0.8973], ["O", 0.4086, 0.2435, 0.5423], ["Al", 0.0579, 0.0009, 0.8076], ["Al", 0.7741, 0.6924, 0.7459], ["O", 0.4784, 0.4967, 0.4971], ["O", 0.8105, 0.0463, 0.8884], ["Al", 0.6687, 0.9155, 0.6656], ["O", 0.8561, 0.869, 0.469], ["O", 0.6136, 0.6293, 0.9812], ["O", 0.399, 0.2753, 0.6566], ["Al", 0.3522, 0.9047, 0.5156], ["O", 0.9521, 0.3608, 0.6575], ["O", 0.5131, 0.8473, 0.7856], ["O", 0.2301, 0.2781, 0.7703], ["Al", 0.2545, 0.2224, 0.6463], ["Al", 0.0731, 0.073, 0.532], ["O", 0.3935, 0.5377, 0.5862], ["Al", 0.3492, 0.4013, 0.9065], ["O", 0.1837, 0.2342, 0.4801], ["Al", 0.1212, 0.3453, 0.5157], ["Al", 0.2018, 0.4844, 0.5956], ["O", 0.0257, 0.0441, 0.9065]]}, "definitions": "The barrier for holes is the channel's valence edge less the insulator's, and that for electrons is the insulator's conduction edge less the channel's. By our own rule, the glass's valence edge passes over one filled level for every 20 anions, which in oxides usually puts it 0.2 to 0.7 eV under the highest, and with nitrogen can put it further. Its conduction edge passes over up to as many empty levels that are spread over fewer than ten atoms.", "notes_on_the_results": {"why_null": "The main method's barriers for holes are left null, as their mean misses the measurements on this pair by over 1 eV. So are any other method's that miss by as much, and any estimate that is made from them."}, "run_times": ["r²SCAN and HSE06 on the channel's crystal in our DFT code (8 atoms): 26 s on 16 vCPUs (Intel Xeon).", "melt, quench and vibrations of the glass with PET-MAD, 6 runs (125 atoms): 1,840 to 2,189 s each on 4 vCPUs (Intel Xeon).", "r²SCAN relaxation of the glass in our DFT code, 6 runs (125 atoms): 111 to 282 s each on 16 vCPUs (AMD EPYC, Intel Xeon).", "levels of the glass in our DFT code, once with HSE06 and twice with dielectric-dependent PBE0, 6 runs (125 atoms): 141 to 354 s each on 16 vCPUs (AMD EPYC, Intel Xeon).", "melt and quench of the insulator on the channel with PET-MAD, 10 runs (239 atoms): 743 to 2,150 s each on 16 vCPUs (AMD EPYC, Intel Xeon).", "r²SCAN dynamics of the stack in our DFT code, 390 runs (239 atoms): 314 to 3,130 s each on 16 vCPUs (AMD EPYC, Intel Xeon).", "r²SCAN relaxation of the stack in our DFT code, 20 runs (239 atoms): 70 to 174 s each on 16 vCPUs (AMD EPYC, Intel Xeon)."]}